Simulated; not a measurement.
{"formula": "Mg16Al13", "space_group": "Cm", "property": "electric field gradients and quadrupole couplings", "method": {"name": "r²SCAN", "program": "dft", "known_error": "In our tests on 74 crystals, 83 quadrupole couplings of various elements lay typically 10% from the measured ones, and within 25% four times in five, though small ones can be far off."}, "caution": "Some of these results are doubtful; see the notes after them.", "values": {"sites": null}, "structure": {"cell": {"a": 10.427, "b": 14.685, "c": 9.012, "beta": 124.89}, "sites": [["Mg", "2a", 0, 0, 0], ["Mg", "2a", 0.0047, 0, 0.3489], ["Mg", "2a", 0.3166, 0, 0.0594], ["Mg", "2a", 0.3567, 0, 0.6878], ["Mg", "4b", 0.0175, 0.306, 0.6629], ["Mg", "4b", 0.0445, 0.3615, 0.3525], ["Mg", "4b", 0.2028, 0.2007, 0.0311], ["Mg", "4b", 0.3306, 0.326, 0.3527], ["Mg", "4b", 0.3456, 0.3411, 0.7471], ["Mg", "4b", 0.447, 0.1564, 0.9497], ["Al", "2a", 0.6271, 0, 0.6566], ["Al", "2a", 0.6385, 0, 0.1714], ["Al", "2a", 0.8171, 0, 0.5354], ["Al", "4b", 0.0957, 0.093, 0.7143], ["Al", "4b", 0.1857, 0.1842, 0.5318], ["Al", "4b", 0.2294, 0.4074, 0.9818], ["Al", "4b", 0.2754, 0.0908, 0.3432], ["Al", "4b", 0.4989, 0.3153, 0.1612]], "relaxed_in": "r²SCAN", "starting_structure": "a calculated one from the Alexandria database"}, "ground_state": {"method": "r²SCAN", "program": "dft", "energy_above_hull_meV_per_atom": 5, "magnetic_order": "none"}, "notes_on_the_results": {"notes": ["The gradients are for atoms at rest. Vzz is the tensor's principal value of largest size, in 10²¹ V/m², and η its asymmetry. C_Q is the size of eQVzz/h, for ²⁷Al, which has spin 5/2 and Q = +146.6 mb (Stone, IAEA, INDC(NDS)-0833, 2021). A site's number counts its element's sites in the structure's order. None is given as a value, since a gradient at Al didn't settle.", "At Al1, Vzz = +1.01 at 80° to its shortest bond (to Al) and η = 0.58, so ²⁷Al has C_Q = 3.57 MHz and its highest NQR line at 1.01 MHz. A coarser mesh of k-points changes it by 6%.", "The gradient at Al2 didn't settle, since its Vzz of about −0.14 changes by 0.05 on a coarser mesh of k-points.", "At Al3, Vzz = −0.22 along b and η = 0.51, so ²⁷Al has C_Q = 0.794 MHz and its highest NQR line at 0.227 MHz. A coarser mesh of k-points changes it by 14%.", "At Al4, Vzz = −0.27 at 54° to its shortest bond (to Al) and η = 0.69, so ²⁷Al has C_Q = 0.967 MHz and its highest NQR line at 0.269 MHz. A coarser mesh of k-points changes it by 5%.", "At Al5, Vzz = −0.31 at 65° to its shortest bond (to Al) and η = 0.70, so ²⁷Al has C_Q = 1.09 MHz and its highest NQR line at 0.303 MHz. A coarser mesh of k-points changes it by 17%.", "At Al6, Vzz = +0.41 at 73° to its shortest bond (to Al) and η = 0.84, so ²⁷Al has C_Q = 1.46 MHz and its highest NQR line at 0.396 MHz. A coarser mesh of k-points changes it by 8%.", "At Al7, Vzz = +0.65 at 70° to its shortest bond (to Al) and η = 0.75, so ²⁷Al has C_Q = 2.30 MHz and its highest NQR line at 0.634 MHz. A coarser mesh of k-points changes it by 8%.", "At Al8, Vzz = −0.26 at 89° to its shortest bond (to Al) and η = 0.62, so ²⁷Al has C_Q = 0.938 MHz and its highest NQR line at 0.264 MHz. A coarser mesh of k-points changes it by 18%.", "By Löwdin's projections, Al1's p orbital along the axis of Vzz holds 0.84 electrons, and the two across it 0.95 each on average; Al6's p orbital along the axis of Vzz holds 0.93 electrons, and the two across it 0.98 each on average; Al7's p orbital along the axis of Vzz holds 0.89 electrons, and the two across it 1.03 each on average. These counts move charge from anions to cations, so they compare only between sites with like neighbours, and to about 0.03 electron. In our tests an imbalance of under 0.2 electron followed the gradient poorly.", "Vzz at other sites: Mg1 +0.14, Mg2 −0.06, Mg3 +0.40, Mg4 +0.19, Mg5 −0.52 (with η = 0.89, so of unsure sign), Mg6 −0.45 (with η = 0.94, so of unsure sign), Mg7 −0.40 (with η = 0.95, so of unsure sign), Mg8 +0.17, Mg9 −0.40 (with η = 0.88, so of unsure sign), Mg10 +0.48.", "At another element's site that isn't called unsure, a coarser mesh of k-points may change the gradient by up to a quarter, or by 0.04 × 10²¹ V/m² where it is small."]}, "run_times": {"this_property": ["r²SCAN single point with electric field gradients, 2 runs (29 atoms): 19 s (96 k-points) and 28 s (192 k-points) on 16 vCPUs (AMD EPYC).", "r²SCAN single point (29 atoms, 180 k-points): 44 s on 16 vCPUs (AMD EPYC).", "Together these used 24 vCPU-minutes."]}}